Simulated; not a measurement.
{"formula": "CsCdTiCl6", "space_group": "C2", "property": "Bader charges", "method": {"name": "r²SCAN+U+rVV10 (U = 1.4 eV on Ti), with Bader's analysis of the density", "program": "our DFT code", "known_error": "In our tests on over 100 crystals, our DFT code's and VASP's mean charges of an element differed by 0.01 e in the median, and by about 0.3 e at most, in perchlorates, where our DFT code's match a calculation with all the electrons."}, "notes": ["A Bader charge is not an oxidation state: in a salt it's usually smaller, and in an alloy it also counts how the atoms share the space.", "Our own script averages the atoms' charges, and gives any maximum of the density on a bond between two like atoms of a non-metal or metalloid to those atoms.", "The remaining notes are on the crystal's structure and ground state.", "In our tests on five chlorides and bromides, the gap in r²SCAN with a U was up to 1.5 eV too narrow.", "r²SCAN+U+rVV10 can choose the wrong magnetic order, or give one to a crystal that really has none.", "A U can give moments to a compound with one d electron that really has none, as it does the metal SrVO₃, and VO₂, whose ions really pair.", "With a U, an order of the d orbitals can distort a crystal far more than it really does."], "caution": "The crystal's structure or ground state is in some doubt; see the notes after the results.", "structure": {"cell": {"a": 6.637, "b": 11.388, "c": 7.641, "beta": 90.55}, "sites": [["Cs", "2a", 0, 0, 0], ["Cd", "2b", 0, 0.3288, 0.5], ["Ti", "2b", 0, 0.6671, 0.5], ["Cl", "4c", 0.1323, 0.5092, 0.684], ["Cl", "4c", 0.1704, 0.81, 0.6857], ["Cl", "4c", 0.2052, 0.1819, 0.6922]], "relaxed_in": "r²SCAN+U+rVV10 (U = 1.4 eV on Ti)", "starting_structure": "a calculated one from the Alexandria database"}, "values": {"mean_charges_e": {"Cs": 0.9, "Cd": 1.23, "Ti": 1.94, "Cl": -0.68}, "mean_basin_volumes_Å3": {"Cs": 38.9, "Cd": 15.8, "Ti": 9.6, "Cl": 32.1}}, "ground_state": {"method": "r²SCAN+U+rVV10", "program": "our DFT code", "energy_above_hull_meV_per_atom": 47, "magnetic_order": "antiferromagnetic", "kind_of_order_is_decided_in_this_method": false}, "notes_on_the_results": {"notes": ["The basins leave out 11% of the cell, where the density is under 0.001 electrons per bohr³.", "The remaining notes are on the crystal's structure and ground state.", "The crystal's relaxation began in space group P312 with 9 atoms in the primitive cell, and didn't keep that symmetry.", "The magnetic order is undecided, since the lowest states are too close to rank with confidence.", "The gap depends on the order: in r²SCAN+U+rVV10 and on the same k-points, another state, with a net moment of 1.0 μB per formula unit, has a gap that is 0.12 eV narrower."]}, "run_times": {"this_property": ["Our DFT code, r²SCAN+U+rVV10 single point with Bader charges (18 atoms, 72 k-points, spin-polarised): 96 s on 16 vCPUs (Intel Xeon)."]}}